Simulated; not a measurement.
{"formula": "ZrPtSi", "space_group": "Pnma", "property": "relaxed structure and formation energy", "method": {"name": "r²SCAN", "program": "dft", "known_error": "On alloys and other crystals with few anions or none in our tests, it missed measured formation enthalpies by 0.05 eV per atom and volumes by 1.5% on average."}, "notes": ["A learned potential took the relaxation's first steps, and DFT finished it. No distortion of lower symmetry was looked for, except any that an order of spins or orbitals brings, so the crystal may be unstable against one.", "The values with spin–orbit coupling rest on a further run, with no atom moved. All the others leave it out.", "The hull is built from a list of measured and predicted phases of these elements, in the same method. Most of those were relaxed by a learned potential and then loosely by DFT, which in a few left the potential's cell as it was.", "In our tests the cohesive energies of 22 transition metals missed by 0.4 eV per atom on average, and a compound carries its elements' errors in proportion.", "The states at the Fermi level are averaged over about 0.1 eV.", "The formation energy is relative to ω-Zr (lower in r²SCAN than its usual form), fcc Pt and diamond Si."], "values": {"formation_energy_eV_per_atom": -1.236, "energy_above_hull_meV_per_atom": 0, "cohesive_energy_eV_per_atom": 6.58, "band_gap_eV": 0.0, "states_at_fermi_level_per_eV_per_atom": 0.09, "unenhanced_sommerfeld_coefficient_mJ_per_K2_per_mol_of_atoms": 0.2, "density_g_per_cm3": 10.64, "volume_Å3_per_atom": 16.35, "magnetic_order": "none", "formation_energy_with_spin_orbit_eV_per_atom": -1.226, "band_gap_with_spin_orbit_eV": 0.0, "states_at_fermi_level_with_spin_orbit_per_eV_per_atom": 0.09, "dimensions_of_bonding": 3, "is_polar": false, "nearest_neighbours_Å": {"Pt–Si": 2.48, "Zr–Si": 2.77}, "neighbours": {"Zr": "5 Si (3 at 2.77 and 2 at 2.85 Å), 6 Pt at 2.98 to 3.11 Å and 4 Zr (2 at 3.34 and 2 at 3.49 Å)", "Pt": "4 Si (2 at 2.48, 1 at 2.50 and 1 at 2.56 Å), 2 Pt at 2.91 Å and 6 Zr at 2.98 to 3.11 Å [distorted cuboctahedron]", "Si": "4 Pt (2 at 2.48, 1 at 2.50 and 1 at 2.56 Å) and 5 Zr (3 at 2.77 and 2 at 2.85 Å)"}, "shortest_distances_of_other_pairs_Å": {"Si–Si": 3.84}, "lowest_mixture_of_other_formulas": [{"formula": "Zr2PtSi2", "space_group": "Immm", "share_of_atoms": 0.556, "formation_energy_eV_per_atom": -1.1, "structure_is_from": "Alexandria"}, {"formula": "Pt2ZrSi", "space_group": "Cmcm", "share_of_atoms": 0.444, "formation_energy_eV_per_atom": -1.138, "structure_is_from": "OQMD"}], "energy_above_that_mixture_meV_per_atom": -119}, "measured": ["Measured at 295 K: a = 6.597 Å, b = 3.902 Å and c = 7.540 Å (Ackerbauer et al., Zeitschrift für Kristallographie - New Crystal Structures 225, 7, 2010; COD 8103045). The relaxed volume is 1.1% larger. In the measured cell, the relaxed fractional coordinates put every atom within 0.01 Å of its measured place.", "Measured: volume 16.17 Å³/atom (295 K, diffraction)."], "structure": {"cell": {"a": 6.629, "b": 3.912, "c": 7.566}, "sites": [["Zr", "4c", 0.024, 0.25, 0.178], ["Pt", "4c", 0.1453, 0.25, 0.5647], ["Si", "4c", 0.2641, 0.25, 0.8785]], "relaxed_in": "r²SCAN", "before_relaxation": {"source": "a measured one from the Crystallography Open Database", "space_group": "Pnma", "cell": {"a": 6.597, "b": 3.902, "c": 7.54}, "sites": [["Zr", "4c", 0.0242, 0.25, 0.1782], ["Pt", "4c", 0.1456, 0.25, 0.5638], ["Si", "4c", 0.263, 0.25, 0.878]]}}, "notes_on_the_results": {"notes": ["Learned potentials relaxed some other structures of this formula and put them higher, and DFT didn't calculate them. The nearest is in space group F-43m, and is estimated to lie about 100 meV per atom higher.", "The relaxed crystal is itself among the listed phases, one from the Materials Project, and the Materials Project or the COD lists a sample in its space group.", "No lower state came from starting with parallel spins.", "It has no gap, as the valence and conduction bands overlap, by at least 0.36 eV.", "With spin–orbit coupling it has no gap, as the valence and conduction bands overlap by at least 0.27 eV. Without it there is none, as they overlap by at least 0.36 eV. The two overlaps come from different k-points, so a change in them needn't all be the coupling's."]}, "run_times": {"relaxation_and_ground_state": ["r²SCAN single point, 5 runs (12 atoms): from 6 s (168 k-points, light settings) to 25 s (168 k-points, spin-polarised, light settings) on 4 vCPUs (AMD EPYC), summing to 74 s.", "r²SCAN relaxation (12 atoms, 200 k-points, 7 steps): 19 s on 16 vCPUs (AMD EPYC).", "r²SCAN single point with band energies, 2 runs (12 atoms, 224 k-points): 8 s (bands at 204 k-points) and 28 s (bands at 653 k-points) on 16 vCPUs (AMD EPYC).", "r²SCAN single point with band energies, 2 runs (12 atoms, 224 k-points, bands at 18 k-points): 25 to 31 s each on 4 vCPUs (AMD EPYC).", "r²SCAN single point with density of states (12 atoms, 108 k-points, 864-point k-mesh for the density of states): 15 s on 16 vCPUs (AMD EPYC).", "r²SCAN+SOC single point with density of states (12 atoms, 108 k-points, 864-point k-mesh for the density of states): 96 s on 16 vCPUs (AMD EPYC).", "r²SCAN+SOC single point with band energies (12 atoms, 108 k-points, bands at 16 k-points): 88 s on 16 vCPUs (Intel Xeon).", "Together these used 76 vCPU-minutes."]}}